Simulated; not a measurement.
{"formula": "Ba6Sr5Mg", "space_group": "Immm", "property": "magnetic ground state among collinear orders", "method": {"name": "r²SCAN", "program": "dft", "known_error": "On metals with no moment on V to Ni or in an f shell in our tests, it told rightly whether a magnet has a net moment or is an antiferromagnet in 4 of 7, gave moments to 7 of 18 that have no magnetic order, and made weak magnets' moments several times too large. Its competing phases and elements may have used any of our builds. Put on one zero, their energies agreed within 0.13 meV per atom in nine of ten, but about one magnetic run in fifty ended in another state."}, "notes": ["The moments are spins alone, and a site's is that within a sphere whose radius is about 0.4 of its atom's shortest bond.", "A label such as Sr1 counts that element's sites, in the structure's order."], "caution": "Some of these results are doubtful; see the notes after them.", "structure": {"cell": {"a": 6.911, "b": 9.58, "c": 21.082}, "sites": [["Ba", "4g", 0, 0.2749, 0], ["Ba", "8l", 0, 0.2361, 0.3473], ["Sr", "2b", 0, 0.5, 0.5], ["Sr", "4i", 0, 0, 0.1679], ["Sr", "4j", 0.5, 0, 0.3155], ["Mg", "2c", 0.5, 0.5, 0]], "relaxed_in": "r²SCAN", "starting_structure": "a calculated one from the Alexandria database"}, "values": {"magnetic_order": "ferromagnetic", "kind_of_order_is_decided_in_this_method": false, "net_moment_μB_per_formula_unit": 0.45, "magnetisation_T": 0.007, "site_moments_μB": {"Sr1": 0.09}, "spin_polarisation_at_fermi_level_percent": -2, "list_of_orders": [{"order": "parallel spins", "energy_meV_per_magnetic_atom": 0}, {"order": "no moments", "energy_meV_per_magnetic_atom": 430}]}, "ground_state": {"method": "r²SCAN", "program": "dft", "energy_above_hull_meV_per_atom": 29}, "notes_on_the_results": {"notes": ["A rougher run with slight opposed spins ended close enough in energy to parallel spins that those may not be the lowest, so the kind of order isn't decided.", "By their coarse meshes of k-points, the list's energies can be several meV off.", "The polarisation is averaged over about 0.1 eV, and is negative since it favours the minority spin.", "The crystal's relaxation moved far from the starting structure.", "DFT often gives a metal weak moments that the real one lacks, so this one's may not be real.", "This is the lowest state found from seven collinear starts. The list's distances and energies, per magnetic atom, are from rougher runs with fewer k-points, on the structure relaxed from parallel spins. Most of the moment lies outside the spheres of the atoms that count as magnetic, so these energies aren't couplings between those atoms' spins. One rougher run, whose opposed spins are slight within the atomic spheres, ended 127 meV per magnetic atom above parallel spins, and isn't counted among the other states. So parallel spins may lead by less or not at all. The atoms that count as magnetic here are 1/5 of the Sr."]}}